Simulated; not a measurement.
{"formula": "La3Sc", "space_group": "I4/mmm", "property": "plasma frequency and Fermi velocity", "method": {"name": "r²SCAN", "program": "The DFT code and BoltzTraP2 26.3.1", "known_error": "In our tests on 28 metals, its plasma frequencies missed the measured ones by 13% in the median and were mostly too high, most of all in the magnets Fe and FeSn, at 1.7 and 2.6 times the measured."}, "notes": ["BoltzTraP2 interpolated the bands from 380 irreducible k-points. The sums over the Fermi surface are at 300 K, without spin–orbit coupling. The plasma frequency is Drude's, unscreened. All electrons are taken to have one mean free path λ, which isn't calculated. Correlations that make electrons heavier are left out."], "values": {"plasma_frequency_eV": 3.69, "rms_fermi_velocity_1e5_m_per_s": 3.87, "resistivity_times_mean_free_path_1e-16_ohm_m2": 14.7, "lowest_plasma_frequency_eV": 3.51, "highest_plasma_frequency_eV": 3.78, "resistivity_times_mean_free_path_along_best_axis_1e-16_ohm_m2": 13.7, "resistivity_times_mean_free_path_along_worst_axis_1e-16_ohm_m2": 17.1}, "structure": {"cell": {"a": 5.083, "c": 10.37}, "sites": [["La", "2a", 0, 0, 0], ["La", "4d", 0, 0.5, 0.25], ["Sc", "2b", 0, 0, 0.5]], "relaxed_in": "r²SCAN", "starting_structure": "a calculated one from the Materials Project"}, "ground_state": {"method": "r²SCAN", "program": "dft", "energy_above_hull_meV_per_atom": 52, "magnetic_order": "none"}, "notes_on_the_results": {"notes": ["The plasma frequency is 3.78 eV in the ab plane and 3.51 along c, with a root mean square of 3.69. On their own k-mesh, these sums have 1.17 states per eV and atom at the Fermi level.", "The resistivity times λ is 13.7 × 10⁻¹⁶ Ω m² in the ab plane and 17.1 along c, with a harmonic mean of 14.7."]}, "run_times": {"this_property": ["r²SCAN single point with band energies, 5 runs (4 atoms, 400 k-points): from 12 s (bands at 66 k-points) to 24 s (bands at 320 k-points) on 4 vCPUs (AMD EPYC), summing to 84 s.", "BoltzTraP2, band interpolation and Boltzmann transport, 3 runs (4 atoms, 6 bands): from 4 s (66 irreducible k-points) to 6 s (380 irreducible k-points) on 4 vCPUs (Intel Xeon), summing to 14 s.", "Together these used 6.5 vCPU-minutes."]}}